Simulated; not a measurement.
{"formula": "TlIn3S5", "space_group": "C2/m", "property": "refractive index and optical absorption", "method": {"name": "r²SCAN by independent particles, moved to HSE06's gap, without excitons, local fields, phonons or spin–orbit coupling", "program": "dft", "known_error": "In our tests on 54 crystals with direct gaps over 1.2 eV, it missed the refractive index measured below the gap by 3% on average, while Abbe numbers were about a quarter too high, and absorption near the edge was often only half the measured."}, "notes": ["If p, d or f levels of Tl form a band edge, spin–orbit coupling mixes them, which can brighten a weak or forbidden transition, though not one that parity forbids, and can shrink the spread between polarisations.", "The onsets share the error of HSE06's gap. In our tests on 150 semiconductors to which it gave 1 to 4 eV, HSE06 missed the measured gap by 0.3 eV on average, and was up to about 1 eV too narrow in ionic ones.", "Coordinates of k are in the reciprocal axes of the conventional cell.", "The remaining notes are on the crystal's structure and ground state.", "The gap in r²SCAN is typically 20 to 30% too narrow, by our tests."], "values": {"refractive_index_at_long_wavelengths": 2.62, "electronic_permittivity": 6.86, "refractive_index_at_589_nm": 2.84, "refractive_index_at_589_nm_by_polarisation": {"at 48° from c": 2.8, "along b": 2.83, "at 16° from a": 2.87}, "birefringence_at_long_wavelengths": 0.045, "birefringence_at_589_nm": 0.066, "abbe_number": null, "onset_of_direct_absorption_at_1_per_μm_eV": 2.82, "onset_above_band_gap_eV": 0.26, "onset_of_direct_absorption_at_10_per_μm_eV": 3.19, "direct_absorption_at_589_nm_per_μm": 0, "efficiency_of_an_ideal_solar_cell_0.5_μm_thick_by_direct_absorption_percent": 6.9}, "structure": {"cell": {"a": 20.585, "b": 3.86, "c": 12.926, "beta": 121.52}, "sites": [["Tl", "4i", 0.2372, 0, 0.2987], ["In", "2a", 0, 0, 0], ["In", "2c", 0, 0, 0.5], ["In", "4i", 0.3374, 0, 0.0986], ["In", "4i", 0.4537, 0, 0.6947], ["S", "4i", 0.0725, 0, 0.8894], ["S", "4i", 0.113, 0, 0.4498], ["S", "4i", 0.239, 0, 0.8709], ["S", "4i", 0.4128, 0, 0.8442], ["S", "4i", 0.4357, 0, 0.3435]], "relaxed_in": "r²SCAN", "starting_structure": "a measured one from the Crystallography Open Database"}, "ground_state": {"method": "r²SCAN", "program": "dft", "energy_above_hull_meV_per_atom": 0, "magnetic_order": "none"}, "notes_on_the_results": {"notes": ["Every transition is moved up by 0.45 eV, which makes the least direct gap 2.65 eV, as in HSE06. The band gap in HSE06 is 2.56 eV, and without phonons nothing is absorbed between the two.", "The transition across r²SCAN's least direct gap, at the zone-boundary point k = (0, 0, 0.5), is forbidden or nearly so: its Kane energy 2|p|²/m is under 0.01 eV. The first transition at that point whose mean Kane energy is 1 eV or more lies 0.55 eV higher.", "Some polarisation reaches 1 per μm at 2.75 eV, and at 2.88 eV all of them do, a spread of 0.13 eV. The first polarisation lies at 9° from c and the last at 54° from c, 45° apart.", "Up to 10 eV, the mean ε₂, smoothed, has a peak of 11 at 5.3 eV.", "The mean index rises by 0.2141 from 656 to 486 nm, for an Abbe number of 8.6, which doesn't count, since the crystal absorbs at or near those wavelengths.", "Sunlight (AM1.5G) offers 5.5 mA/cm² above the band gap of 2.56 eV, of which a film 500 nm thick on a mirror, with no reflection at its front, absorbs 3.3 by direct transitions. With only the radiative loss of a perfect absorber with that gap, a film's efficiency would be 6.9%."]}, "run_times": {"this_property": ["HSE06 single point with band energies (18 atoms, 24 k-points, bands at 2 k-points): 33 s on 16 vCPUs (AMD EPYC).", "r²SCAN single point with independent-particle optics, 2 runs (18 atoms, 48 k-points): 37 s (1 k-point for the optics, 32 empty bands) and 17 min (81 empty bands) on 4 vCPUs (AMD EPYC).", "Together these used 79 vCPU-minutes."]}}